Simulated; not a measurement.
{"step": "CH3NC(CH3)NCH* + O* → CH3NC(CH3)NC* + OH*", "face": "Ir(111)", "about": "Part of a network of reactions for the thermal atomic layer deposition of Ir on itself. The slab was cut from the crystal at rev-vdW-DF2's lattice (a = 3.859 Å), and is 11.1 Å thick, with its lowest 67% of atoms held. In rev-vdW-DF2's tests of this slab with Cl, CO and an adatom, a finer k-mesh than the energies' moved an energy of adsorption by up to 0.02 eV (1.0%), a wider cell (where the site was the same) by 0.05 eV (2.3%), and more held layers by 0.06 eV (2.9%), where the percentages are of those energies' mean size.", "method": "Plane-wave PAW DFT in our DFT code. rev-vdW-DF2 made the structures and vibrations, from starts that learned potentials proposed, and r²SCAN+rVV10, optB88-vdW and RPBE are single points on those structures. optB88-vdW is close kin to rev-vdW-DF2, so their agreement shows little, and RPBE has no dispersion, so it binds large fragments too weakly. A star marks what is adsorbed. Each fragment is alone in its cell on a clean face, where a film that grows is crowded and rough. Energies are electronic, with no zero-point energy unless they say so. The slab is Ir96, with its lowest 64 atoms held, in a cell of 1.03 nm² by 30 Å, with a dipole correction. Its k-mesh is 2×2 shifted for structures and 3×3 shifted for energies, which are extrapolated from a Gaussian smearing of 0.2 eV. Each energy had a search for lower electronic states. rev-vdW-DF2's also tested for a magnet, and the other methods have spin only where it found one. Wavenumbers are with the slab held still, so by the reduced mass the stretch of a bond to one of its atoms is too low, by up to about half where that atom is much the lighter. Reactants and products are each at their lowest found, and apart, from runs that aren't among those timed here. Atoms count as bonded within 1.22 times the sum of their covalent radii plus 0.1 Å, and hollows of different stacking aren't told apart.", "search": "The learned potential PET-MAD began 18 scans and 40 guesses with the bonds half made, and refined the lowest, which it also tried at 24 other places. Another learned potential climbed from 32 copies of the lowest tops. DFT tried 4 of the lowest paths, and a lower one may exist. Moves between sites and conformers are taken to be faster than the step. One calculator jumped between all these structures, which is the likely cause of any warning on its trajectory's energy.", "known_errors": ["Against 15 barriers of small molecules on Ru, Rh, Ir and NiAl, derived from measurements (three are those of functionals that match molecular beams, one of them RPBE), the mean absolute error was 0.41 eV (46% of the mean size) in rev-vdW-DF2, 0.50 (55%) in r²SCAN+rVV10, 0.35 (39%) in optB88-vdW and 0.16 (18%) in RPBE. On average rev-vdW-DF2 put the 7 from the gas 0.56 eV (77%) too low, the 5 splittings on the surface 0.29 eV (31%) too low and the 3 recombinations 0.28 eV (22%) too high. In rev-vdW-DF2, 29 differences between them of over 0.2 eV (0.87 on average) were 58% off, and 86% had the right sign. So rev-vdW-DF2 missed our pass mark (0.2 eV and 25%, with differences under 50% off and 85% right in sign). RPBE met it. Trends between faces are barely tested. No measured case had a halogen, a precursor or a large ligand, or was on Mo or a silicide.", "A random 162 steps were searched again on PET-MAD alone, about three times as hard and from another seed. In rev-vdW-DF2 its top was over 0.1 eV lower (about 14% of a typical barrier) in 24, and that much higher in 11. Only 10 of the lower ones were converged saddles that lead to the products, and those were at most 0.5 eV lower.", "As a test of the program alone, VASP made r²SCAN+rVV10 single points on the same structures for 1099 steps of smaller fragments without spin. Its barriers differed from our DFT code's by a mean 0.004 eV (0.6% of their mean size), and by at most 0.03."], "outcome": "The top is a saddle that was converged on DFT's forces, with a negative curvature along its mode. DFT relaxations from its two sides gave the structures before and after it. Those could stop at 0.05 eV/Å, so either may be a shelf and no true minimum.", "top_above_the_reactants_eV": {"rev-vdW-DF2": 1.49, "r²SCAN+rVV10": 1.67, "optB88-vdW": 1.48, "RPBE": 1.38, "range": "0.29 eV, 19% of their mean size (0.19 eV without RPBE)"}, "reaction_energy_eV": {"rev-vdW-DF2": 0.16, "r²SCAN+rVV10": 0.16, "optB88-vdW": 0.14, "RPBE": -0.1, "range": "0.26 eV, 186% of their mean size (0.02 eV without RPBE)", "signs": "differ, but only by RPBE's"}, "rates": {"about": "By transition-state theory, at kT/h over the highest in free energy of the top and the two sides, with no tunnelling, diffusion or count of equivalent paths. Where two fragments meet, a constant is per site, and is to be multiplied by both coverages. The adsorbate's atoms vibrate harmonically on a rigid slab, with imaginary modes and those under 50 cm⁻¹ raised to that, which understates the entropy of what is loosely bound.", "°C": [200, 300, 400], "forward": {"rev-vdW-DF2_zero_point_change_to_the_top_eV": -0.15, "rev-vdW-DF2_prefactor_over_the_top_at_300_°C_per_s": "1.3e+13", "log10_rate_constant_per_s": {"rev-vdW-DF2": [-1.2, 1.4, 3.2], "r²SCAN+rVV10": [-3.1, -0.2, 1.8], "optB88-vdW": [-1.1, 1.4, 3.2], "RPBE": [0.0, 2.4, 4.0], "range": [3.1, 2.6, 2.2], "range_without_RPBE": [2.0, 1.6, 1.4]}}, "backward": {"rev-vdW-DF2_zero_point_change_to_the_top_eV": -0.15, "rev-vdW-DF2_prefactor_over_the_top_at_300_°C_per_s": "8.6e+12", "log10_rate_constant_per_s": {"rev-vdW-DF2": [0.3, 2.5, 4.1], "r²SCAN+rVV10": [-1.7, 0.9, 2.7], "optB88-vdW": [0.1, 2.4, 4.0], "RPBE": [-1.3, 1.2, 3.0], "range": [2.0, 1.6, 1.4], "range_without_RPBE": [2.0, 1.6, 1.4]}}}, "in_rev-vdW-DF2": {"apart": {"CH3NC(CH3)NCH*": "C to 2 Ir; N to 2 Ir; N to 1 Ir", "O*": "O to 3 Ir", "CH3NC(CH3)NC*": "C to 3 Ir; N to 1 Ir", "OH*": "O to 2 Ir"}, "along_the_path": {"before": {"eV_against_the_top_on_the_structures_mesh": -0.51, "parting_C1–H2_Å": 1.1, "forming_H2–O14_Å": 2.24, "bonded": "C to 2 Ir; N to 1 Ir (×2); O to 1 Ir"}, "top": {"eV_against_the_top_on_the_structures_mesh": 0.0, "parting_C1–H2_Å": 1.33, "forming_H2–O14_Å": 1.28, "bonded": "C to 2 Ir; N to 1 Ir (×2); O to 1 Ir"}, "after": {"eV_against_the_top_on_the_structures_mesh": -1.06, "parting_C1–H2_Å": 3.23, "forming_H2–O14_Å": 0.98, "bonded": "C to 3 Ir; N to 1 Ir (×2); O to 1 Ir"}}, "at_the_top": {"bonds_to_the_slab_Å": {"C1–Ir(s)": [2.02, 2.15], "N3–Ir(s)": [2.06], "N9–Ir(s)": [2.08], "O14–Ir(s)": [1.86]}, "own_bonds_Å": {"C1–H2": 1.33, "C1–N3": 1.38, "N3–C4": 1.39, "C4–C5": 1.5, "C4–N9": 1.31, "N9–C10": 1.46}, "bader_charge_e": -0.87, "bader_charges_e": {"C1": 0.06, "N3": -1.06, "C4": 1.0, "C5": 0.03, "N9": -1.08, "C10": 0.32, "O14": -0.77}, "work_function_eV": {"clean": 5.75, "with_it": 4.5}, "d_band_centre_of_the_bonded_atoms_when_clean_eV": -2.13, "largest_move_of_a_slab_atom_Å": 0.16, "wavenumbers_cm-1": "1468i 69 101 134 142 145 151 187 255 276 310 333 371 429 521 586 597 642 682 822 945 969 1003 1051 1083 1112 1165 1260 1353 1378 1407 1415 1432 1441 1459 1541 2922 2950 2976 3012 3029 3049", "structure_Å": "C1 0.00 0.00 1.57; H2 -0.07 -1.20 2.15; N3 -0.37 1.28 1.90; C4 -1.46 1.54 2.72; C5 -1.33 1.14 4.16; H6 -0.47 0.46 4.26; H7 -1.13 2.02 4.79; H8 -2.23 0.64 4.52; N9 -2.53 2.07 2.18; C10 -3.63 2.54 3.03; H11 -3.35 2.55 4.09; H12 -4.51 1.90 2.87; H13 -3.90 3.56 2.72; O14 -0.07 -2.47 2.00; Ir(s) -1.45 -0.34 0.02; Ir(s) 1.35 -0.25 0.08; Ir(s) -0.05 2.16 0.06; Ir(s) -2.79 2.12 0.11; Ir(s) -0.05 -2.68 0.15"}}, "run_times": ["a search for a fragment's poses with the learned potential PET-MAD (109 atoms): 762 s on 16 vCPUs (Intel Xeon).", "a search for a step's saddles with the learned potential PET-MAD (110 atoms): 2,315 s on 16 vCPUs (Intel Xeon).", "rev-vdW-DF2 search for a saddle and its ends in our DFT code, with the learned potential PET-MAD choosing the steps, 2 runs (110 atoms): 825 to 2,554 s each on 16 vCPUs (AMD EPYC).", "rev-vdW-DF2 relaxation of a slab in our DFT code (96 atoms): 58 s on 16 vCPUs (AMD EPYC).", "rev-vdW-DF2 single point on a slab in our DFT code, with a search for lower electronic states, 3 runs (96 to 110 atoms): 37 to 849 s each on 16 vCPUs (AMD EPYC, Intel Xeon).", "r²SCAN+rVV10 single point on a slab in our DFT code, with a search for lower electronic states, 2 runs (96 to 110 atoms): 276 to 369 s each on 16 vCPUs (AMD EPYC, Intel Xeon).", "optB88-vdW single point on a slab in our DFT code, with a search for lower electronic states, 2 runs (96 to 110 atoms): 70 to 234 s each on 16 vCPUs (AMD EPYC, Intel Xeon).", "RPBE single point on a slab in our DFT code, with a search for lower electronic states, 2 runs (96 to 110 atoms): 52 to 82 s each on 16 vCPUs (AMD EPYC).", "searches for saddles and their ends with a learned potential, and not DFT (110 atoms): 24 s on one shared H100.", "rev-vdW-DF2 force constants of an adsorbate by finite differences in our DFT code, 3 runs (110 atoms): 630 to 3,798 s each on 16 vCPUs (AMD EPYC, Intel Xeon)."]}